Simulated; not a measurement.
{"step": "Si2H6* → 2 SiH3*", "covered_by": "F*, 24 in the cell, or 15.7 a nm²", "face": "TaSi₂(10-12)", "about": "Part of a network of reactions for the thermal atomic layer deposition of TaSi2 on itself. The slab was cut from the crystal at rev-vdW-DF2's lattice (a = 4.800, c = 6.586 Å), and is 7.6 Å thick, with its lowest 52% of atoms held and Si outermost. In rev-vdW-DF2 it had the lowest surface energy of 24 endings of 6 low-index faces that aren't polar, each in its smallest cell, at chemical potentials midway between those of the film's equilibria with its two neighbouring solids. In rev-vdW-DF2's tests of this slab with Cl, CO and an adatom, a finer k-mesh than the energies' moved an energy of adsorption by up to 0.009 eV (0.6%), a wider cell (where the site was the same) by 0.01 eV (0.7%), and more held layers by 0.06 eV (3.8%), where the percentages are of those energies' mean size.", "method": "Plane-wave PAW DFT in our DFT code. rev-vdW-DF2 made the structures and vibrations, from starts that learned potentials proposed, and r²SCAN+rVV10, optB88-vdW and RPBE are single points on those structures. optB88-vdW is close kin to rev-vdW-DF2, so their agreement shows little. RPBE has no dispersion, so it binds large fragments too weakly, to the slab and to each other. A star marks what is adsorbed. Energies are electronic, with no zero-point energy unless they say so. PET-MAD ran with D3 dispersion. The slab is Ta27Si60, with its lowest 45 atoms held, in a cell of 1.53 nm² by 27.5 Å, with a dipole correction. Its k-mesh is 2×2 shifted for structures and 3×3 shifted for energies, which are extrapolated from a Gaussian smearing of 0.2 eV. Each energy had a search for lower electronic states. rev-vdW-DF2's also tested for a magnet, and the other methods have spin only where it found one. In a bond or a structure the slab's atoms are marked (s) and the layer's (l), and z is from the slab's highest atom under the layer alone. Atoms count as bonded within 1.22 times the sum of their covalent radii plus 0.1 Å, and hollows of different stacking aren't told apart. Wavenumbers are with the slab held still, so by the reduced mass the stretch of a bond to one of its atoms is too low, by up to about half where that atom is much the lighter. The layer is held still too, so the stretch of a heavy atom's bond to one of its light atoms can be several times too low. The layer's copies are spectators, and whatever the equation names is added to them. Every structure has that same count, which stay whole on the slab but are arranged anew, and its energy is taken against the layer alone, as its own search arranged it, which needn't be the lowest way. What is added can squeeze the spectators into the rest of a small cell, which can cost more than on a wide face at this coverage. Only a metal atom that is added, bare or in a complex, may bond to spectators, and not if one of its ligands is their like. Any other bond to one counts as another species, and so as another step. Whether such a layer would form, or last at a process's temperature, isn't tested here. Each reactant and product is at its lowest found, in a cell of its own with the whole layer. But Si2H6* was sought by landing the free molecule, so a lower form may lie behind a barrier. A path may pass through such a form, and the values still count from the given one.", "the_layer_alone_in_rev-vdW-DF2": {"copies_by_their_bonds": {"F to 1 Si": 12, "F to 1 Si and 1 Ta": 11, "F to 2 Si": 1}, "it_rebuilds_the_face": "It moves atoms of the slab by up to about 1.8 Å."}, "search": "The learned potential PET-MAD began 18 scans and 40 guesses with the bonds half made, tried tops in 112 further arrangements of the spectators, and refined the lowest. DFT tried 2 of its lowest paths, and a lower one may exist. Moves between sites, of the spectators too, are taken to be faster than the step.", "known_errors": ["Against 15 barriers of small molecules on Ru, Rh, Ir and NiAl, derived from measurements (three are those of functionals that match molecular beams, one of them RPBE), the mean absolute error was 0.41 eV (46% of the mean size) in rev-vdW-DF2, 0.50 (55%) in r²SCAN+rVV10, 0.35 (39%) in optB88-vdW and 0.16 (18%) in RPBE. On average rev-vdW-DF2 put the 7 from the gas 0.56 eV (77%) too low, the 5 splittings on the surface 0.29 eV (31%) too low and the 3 recombinations 0.28 eV (22%) too high. In rev-vdW-DF2, 29 differences between them of over 0.2 eV (0.87 on average) were 58% off, and 86% had the right sign. So rev-vdW-DF2 missed our pass mark (0.2 eV and 25%, with differences under 50% off and 85% right in sign). RPBE met it. Trends between faces are barely tested. No measured case had a halogen, a precursor or a large ligand, or was on Mo or a silicide.", "That check is of clean faces. Among spectators only two values were checked, water's binding among O on Ru and CO's barrier to burning among O on Rh (with 0.44 of a layer, against the measured 0.5), and the mean absolute error was 0.18 eV (20% of the mean size) in rev-vdW-DF2, 0.33 (37%) in r²SCAN+rVV10, 0.18 (21%) in optB88-vdW and 0.27 (30%) in RPBE. These are too few for a pass.", "A lower arrangement may exist. A fragment that is no step's reactant has seldom had such a start.", "Of 161 random states and tops on covered faces, a search twice as long from another seed found one lower by over 0.1 eV for 29 (18%), by 1.12 eV at most, and only a higher one for 25. It found one for 1 of the 2 that had none.", "In 14 random cases with no spin in the narrower cells, VASP's r²SCAN+rVV10 gave the saddles' heights over their two ends within 0.008 eV of this program's on average (1.0% of their mean size), and 0.04 eV at worst."], "outcome": "The top is a saddle that was converged on DFT's forces, with a negative curvature along its mode. DFT relaxations from its two sides gave the structures before and after it. Those could stop at 0.05 eV/Å, so either may be a shelf and no true minimum.", "top_above_the_reactants_eV": {"covered": {"r²SCAN+rVV10": 1.76, "optB88-vdW": 1.75, "RPBE": 2.18}}, "top_above_the_free_molecule_eV": {"covered": {"r²SCAN+rVV10": 1.26, "optB88-vdW": 1.21, "RPBE": 2.48, "signs": "agree"}}, "top_above_the_products_eV": {"covered": {"r²SCAN+rVV10": 2.26, "optB88-vdW": 2.2, "RPBE": 2.18}}, "reaction_energy_eV": {"covered": {"r²SCAN+rVV10": -0.51, "optB88-vdW": -0.45, "RPBE": 0.0, "signs": "too near zero to tell"}, "clean": {"rev-vdW-DF2": -0.48, "r²SCAN+rVV10": -0.48, "optB88-vdW": -0.61, "RPBE": -0.42}}, "rates": {"about": "By transition-state theory, at kT/h over the highest in free energy of the top and the two sides, with no tunnelling, diffusion or count of equivalent paths. Where two fragments meet, a constant is per site, and is to be multiplied by both coverages. The adsorbate's atoms vibrate harmonically on a rigid slab, with imaginary modes and those under 50 cm⁻¹ raised to that, which understates the entropy of what is loosely bound. They leave out the layer's own vibrations and the entropy of its arrangements.", "°C": [200, 300, 400], "forward": {"rev-vdW-DF2_zero_point_change_to_the_top_eV": 0.03, "rev-vdW-DF2_prefactor_over_the_top_at_300_°C_per_s": "6.9e+11", "log10_rate_constant_per_s": {"rev-vdW-DF2": [-6.6, -3.3, -1.1], "r²SCAN+rVV10": [-7.2, -3.9, -1.5], "optB88-vdW": [-7.1, -3.8, -1.5], "RPBE": [-11.7, -7.6, -4.7], "range": [5.1, 4.3, 3.6], "range_without_RPBE": [0.6, 0.6, 0.4]}}, "backward": {"rev-vdW-DF2_zero_point_change_to_the_top_eV": 0.01, "rev-vdW-DF2_prefactor_over_the_top_at_300_°C_per_s": "2.5e+12", "log10_rate_constant_per_s": {"rev-vdW-DF2": [-10.8, -6.8, -3.9], "r²SCAN+rVV10": [-11.8, -7.6, -4.6], "optB88-vdW": [-11.2, -7.1, -4.2], "RPBE": [-11.0, -6.9, -4.0], "range": [1.0, 0.8, 0.7], "range_without_RPBE": [1.0, 0.8, 0.7]}}, "from_the_gas": {"about": "Of an ideal gas that is trapped at every collision, and then either leaves or takes this step, on 15 sites a nm². It assumes a free way to where the path begins, which may be a ready hole in the layer, so the real chance may be orders of magnitude lower.", "collisions_per_site_and_s_at_10_Pa": [10000.0, 9300.0, 8600.0], "log10_chance_per_collision_if_the_way_in_is_free": {"rev-vdW-DF2": [-19.0, -16.3, -14.5], "r²SCAN+rVV10": [-18.7, -16.1, -14.3], "optB88-vdW": [-18.2, -15.7, -13.9], "RPBE": [-31.7, -26.8, -23.4], "range": [13.5, 11.1, 9.5], "range_without_RPBE": [0.8, 0.6, 0.6]}}}, "in_rev-vdW-DF2": {"apart": {"Si2H6*": "H to 1 Si", "SiH3*": "Si to 1 Si"}, "along_the_path": {"before": {"eV_against_the_top_on_the_structures_mesh": -1.23, "parting_Si1–Si5_Å": 2.35, "bonded": "H to 1 Si"}, "top": {"eV_against_the_top_on_the_structures_mesh": 0.0, "parting_Si1–Si5_Å": 2.66, "bonded": "Si to 1 Si (×2)"}, "after": {"eV_against_the_top_on_the_structures_mesh": -0.59, "parting_Si1–Si5_Å": 3.44, "bonded": "Si to 1 Si (×2)"}}, "at_the_top": {"bonds_to_the_slab_Å": {"Si1–Si(s)": [2.7], "Si5–Si(s)": [2.71]}, "own_bonds_Å": {"Si1–H2": 1.48, "Si1–H3": 1.48, "Si1–H4": 1.49, "Si1–Si5": 2.66, "Si5–H6": 1.49, "Si5–H7": 1.48, "Si5–H8": 1.48}, "bader_charge_e": 0.46, "bader_charges_e": {"Si1": 2.05, "H2": -0.6, "H3": -0.6, "H4": -0.62, "Si5": 2.04, "H6": -0.62, "H7": -0.61, "H8": -0.59}, "work_function_eV": {"the_layer_alone": 5.97, "with_it": 5.27}, "wavenumbers_cm-1": "149i 83 101 114 161 225 280 366 459 485 508 540 788 837 891 924 930 947 2152 2159 2211 2225 2241 2254", "to_the_nearest_spectators_Å": ["H8–F(l) 2.24", "H3–F(l) 2.28", "Si5–F(l) 2.85"]}}, "notes": ["On the clean face's lowest proposed path DFT found no saddle, as it only falls towards the products, so there is no top to compare.", "Si2H6* is bound differently on the clean face (Si to 1 Si and 2 Ta; H to 1 Ta; Si to 1 Si and 1 Ta; H to 1 Si), so the two faces' values are of unlike states.", "In RPBE the reactant lies above the free molecule at this structure, so barriers and rates from that state mean little there."], "doubts": ["Some of these results are doubtful; see the notes after them."], "notes_on_the_results": {"doubts": ["Si2H6*, with the layer, moves an atom of the slab by about 1.82 Å, so it doesn't simply lie on the face as that was cut.", "On PET-MAD 29 of 112 starts of Si2H6* broke up, so it may split where it reaches the slab, as most of those starts put it in a ready hole in the layer. Its state is only the lowest that stayed whole.", "On PET-MAD 13 of 40 starts of Si2H6* on the clean face broke up, so it may split as it lands. Its state is only the lowest that stayed whole.", "SiH3*, with the layer, moves an atom of the slab by about 1.81 Å, so it doesn't simply lie on the face as that was cut.", "The top, with the layer, moves an atom of the slab by about 1.86 Å, so it doesn't simply lie on the face as that was cut."]}, "run_times": ["a search for a fragment's layers with the learned potential PET-MAD (123 atoms): 4,101 s on 16 vCPUs (AMD EPYC).", "anneals by molecular dynamics, and relaxations with a learned potential, and not DFT (111 atoms): 147 s on one shared H100.", "relaxations with a learned potential, and not DFT (111 atoms): 2 s on one shared H100.", "rev-vdW-DF2 relaxation of a slab in our DFT code, 5 runs (111 atoms): 88 to 588 s each on 16 vCPUs (AMD EPYC, Intel Xeon).", "rev-vdW-DF2 single point on a slab in our DFT code, with a search for lower electronic states, 6 runs (111 to 119 atoms): 43 to 1,101 s each on 16 vCPUs (AMD EPYC, Intel Xeon).", "a search for a fragment's poses with the learned potential PET-MAD (95 atoms): 487 s on 16 vCPUs (AMD EPYC).", "a search for a step's saddles with the learned potential PET-MAD, 2 runs (95 to 119 atoms): 981 to 3,471 s each on 16 vCPUs (AMD EPYC).", "a search for a fragment's poses among spectators with the learned potential PET-MAD (119 atoms): 2,524 s on 16 vCPUs (Intel Xeon).", "rev-vdW-DF2 search for a saddle and its ends in our DFT code, with the learned potential PET-MAD choosing the steps, 2 runs (119 atoms): 1,905 to 4,490 s each on 16 vCPUs (AMD EPYC, Intel Xeon).", "r²SCAN+rVV10 single point on a slab in our DFT code, with a search for lower electronic states, 3 runs (111 to 119 atoms): 218 to 655 s each on 16 vCPUs (AMD EPYC, Intel Xeon).", "optB88-vdW single point on a slab in our DFT code, with a search for lower electronic states, 3 runs (111 to 119 atoms): 72 to 114 s each on 16 vCPUs (AMD EPYC, Intel Xeon).", "RPBE single point on a slab in our DFT code, with a search for lower electronic states, 3 runs (111 to 119 atoms): 60 to 157 s each on 16 vCPUs (AMD EPYC, Intel Xeon).", "rev-vdW-DF2 relaxation of a held top in our DFT code, with the learned potential PET-MAD choosing the steps (119 atoms): 98 s on 16 vCPUs (AMD EPYC).", "rev-vdW-DF2 force constants of an adsorbate by finite differences in our DFT code, 2 runs (119 atoms): 1,506 to 1,582 s each on 16 vCPUs (Intel Xeon)."]}